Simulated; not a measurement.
{"formula": "Mo(O2)F5", "space_group": "Immm", "property": "phonon spectrum", "method": {"name": "harmonic phonons by finite displacements in r²SCAN+rVV10", "program": "The DFT code for the forces and phonopy 4.13 for the interpolation, with our own scripts for the force constants and sums", "known_error": "Our tests against measurement had no spectrum whose electrons changed their state."}, "notes": ["Wavevectors q are in the reciprocal axes of the conventional cell.", "The remaining notes are on the crystal's structure and ground state.", "r²SCAN+rVV10 can give a metal moments that are too large, or that the real one lacks, and can choose the wrong order."], "caution": "Some of these results are doubtful; see the notes after them.", "structure": {"cell": {"a": 3.987, "b": 7.367, "c": 8.211}, "sites": [["Mo", "2a", 0, 0, 0], ["O", "4f", 0.3488, 0.5, 0], ["F", "2b", 0, 0.5, 0.5], ["F", "8l", 0, 0.1768, 0.1586]], "relaxed_in": "r²SCAN+rVV10", "starting_structure": "a calculated one from the Alexandria database"}, "values": {"has_imaginary_modes": null, "highest_frequency_cm-1": null, "mean_frequency_cm-1": null, "zero_point_energy_meV_per_atom": null, "vibrational_entropy_J_per_K_mol_atoms": null, "isochoric_heat_capacity_J_per_K_mol_atoms": null}, "ground_state": {"method": "r²SCAN+rVV10", "program": "dft", "energy_above_hull_meV_per_atom": 210, "magnetic_order": "ferromagnetic", "kind_of_order_is_decided_in_this_method": false}, "notes_on_the_results": {"notes": ["The spectrum isn't settled, since shifts of the atoms by about 0.003 Å changed the energy or the moments by more than harmonic forces allow.", "So the following numbers, which the forces give all the same, don't count as values. They may be far off, and show neither that the crystal is stable nor that it would distort. They were found by frozen waves at 5 distinct wavevectors, interpolated by phonopy from a superlattice that is at least 7 Å across. The lowest mode is 1254i cm⁻¹ at q = (1/2, 0, 1/2).", "At Γ the optical modes are at 45i, 25, 41, 42, 72, 79, 98, 176, 176, 184, 188, 189, 252, 284, 284, 513, 605, 684, 685, 717 and 1609 cm⁻¹. No mode elsewhere is higher.", "On the zone's boundary, where a wave doubles the cell, the lowest mode at each point is 1254i cm⁻¹ at q = (1/2, 0, 1/2), 1251i cm⁻¹ at q = (1/2, 1/2, 0), 50i cm⁻¹ at q = (0, 1/2, 1/2) and 46i cm⁻¹ at q = (0, 0, 1).", "With every imaginary mode, which is 16.5% of all, taken as a real one of the same size, the sums over the zone give a mean frequency of 358 cm⁻¹, a zero-point energy of 66.6 meV per atom, and at 298 K an entropy of 27.1 and a heat capacity of 19.3 J/(K·mol of atoms). The lowest gap in the spectrum runs from 605 to 638 cm⁻¹.", "The remaining notes are on the crystal's structure and ground state.", "The magnetic order is undecided, since the lowest states are too close to rank with confidence.", "The crystal's O₂ or O₃ groups have unpaired electrons, which r²SCAN+rVV10 spreads into a band. The superoxides of K, Rb and Cs are really insulators (Kováčik et al., 2012, arXiv:1206.1423), and this crystal may well be one too."]}, "run_times": {"this_property": ["r²SCAN+rVV10 single point, 39 runs (spin-polarised): from 17 s (8 atoms, 840 k-points) to 3.9 min (16 atoms, 420 k-points) on 16 vCPUs, summing to 60 min.", "phonopy, phonon spectrum and thermal properties from given force constants (8 atoms): 1 s on 4 vCPUs (AMD EPYC).", "Together these used 16 vCPU-hours."]}}